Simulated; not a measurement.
{"formula": "Tl2CaBr4", "space_group": "Pbam", "property": "band gap under pressure", "method": {"name": "r²SCAN+rVV10, from cells of slightly less and more volume with the shape and atoms relaxed, at 0 K", "program": "dft", "known_error": "In our tests of r²SCAN on nine mostly stiff crystals without moments, the gap's dE/d ln V was on average 1.0 eV from the measured one and its dE/dP 7 meV per GPa, though a soft crystal's error per GPa can be many times that."}, "notes": ["The slopes leave out spin–orbit coupling, which can change them.", "The remaining notes are on the crystal's structure and ground state.", "Without spin–orbit coupling, the gap in r²SCAN+rVV10 of a halide of Tl or Pb is typically about 10% too narrow.", "With spin–orbit coupling a gap in r²SCAN+rVV10 is usually too narrow, so it needn't be nearer the real one than the gap without."], "values": {"gap_slope_with_pressure_meV_per_GPa": -194, "gap_slope_with_log_volume_eV": 3.9, "least_direct_gap_slope_with_log_volume_eV": 3.9, "hydrostatic_bulk_modulus_GPa": 20.2}, "structure": {"cell": {"a": 8.436, "b": 12.853, "c": 4.384}, "sites": [["Tl", "4g", 0.0841, 0.3235, 0], ["Ca", "2b", 0, 0, 0.5], ["Br", "4g", 0.2108, 0.0603, 0], ["Br", "4h", 0.1342, 0.7966, 0.5]], "relaxed_in": "r²SCAN+rVV10", "starting_structure": "a guess, made by putting other elements into another crystal's structure, and relaxing or resizing it with learned potentials"}, "ground_state": {"method": "r²SCAN+rVV10", "program": "dft", "energy_above_hull_meV_per_atom": 14, "band_gap_eV": 3.22, "band_gap_with_spin_orbit_eV": 2.99, "magnetic_order": "none"}, "notes_on_the_results": {"notes": ["With 2% less and more volume (steps of 0.02 in ln V), and the shape and atoms relaxed, the pressure changes by +0.43 and −0.38 GPa, which is a bulk modulus of 20.2 GPa. Each 1% of volume changes a by 0.18%, b by 0.43% and c by 0.39%.", "The r²SCAN+rVV10 gap changes by −79 meV when squeezed and by +77 meV when stretched, so dE/d ln V is 3.90 eV and dE/dP is −193.6 meV per GPa.", "The gap stays direct, so the least direct gap has nearly the same slope."]}, "run_times": {"this_property": ["r²SCAN+rVV10 relaxation in a fixed cell, 8 runs (14 atoms, 72 k-points): from 7 s (3 steps) to 21 s (2 steps) on 16 vCPUs, summing to 2.1 min.", "r²SCAN+rVV10 single point with band energies, 3 runs (14 atoms, 30 k-points, bands at 26 k-points): 10 to 21 s each on 16 vCPUs (Intel Xeon), summing to 44 s.", "Together these used 46 vCPU-minutes."]}}